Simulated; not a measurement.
{"material": "amorphous SiO₂/largely crystalline HfO₂ with an oxide layer of 75% Rb and 25% Ta", "family": "dipole layers between amorphous silica and largely crystalline hafnia", "design": {"dopant": "Ta", "codopant": "Rb", "share": 75}, "added_cations_1e14_per_cm2": {"Rb": 5.44, "Ta": 1.81}, "method": "Learned potentials made this structure. NEP89 quenched the two films, and PET-MAD relaxed them, and then, with every mass set to 25 u, melted the middle of the stack at 5000 K, held it at 3200 K for 4.5 ps, cooled it to 1400 K in 9 ps and then to 100 K, and relaxed it. r²SCAN at 500 eV (PAW, Γ point, dipole correction) then relaxed it for up to 12 steps, towards 0.12 eV/Å. Atoms tagged 0 stayed where the potentials put them, and those tagged 2 moved as one body. The undoped stacks' and crystalline oxides' values were calculated beforehand in the DFT code, with the same PAW files. A threshold shift is the vacuum step of a blank, which is the same stack with a layer of HfO₂, less this stack's.", "check_against_measurements": "This method missed its check: for six elements, differences between mean shifts were 0.32 V off, where 0.25 was allowed and predicting no change gives 0.44. That supports a large change's direction, and not its size. The other quantities are unchecked. No measured shift was compared for Rb.", "limits": "There is no silicon channel, gate metal or fixed charge, and the layer was put at the interface by hand. The potentials have no explicit long-range electrostatics. PET-MAD's energies favour large dipoles more than r²SCAN's do, so it probably exaggerates differences between layers. The slab's free faces can set its gap. The melt's height is fixed by an assumed volume for each oxide, which the added thickness mostly repeats.", "note": "This is one small glass. Its step scatters from glass to glass by 0.6 to 1.2 V, depending on the layer, so only the mean of many is a prediction. A state's shares are as the DFT code divides it among the atoms, and another division would give other shares.", "zero_of_the_shifts": "The blank only adds HfO₂ to HfO₂, which should shift nothing, yet its vacuum step lies 0.26 ± 0.05 V from that of the stack with no layer, for an unknown cause. So the zero of these shifts is unsure by about that much, and those from the blank were mostly more negative than the measured ones.", "threshold_shift_of_all_cells_V": {"mean": -1.514, "standard_error": 0.102, "cells": 122, "mean_from_the_stack_with_no_layer": -1.242}, "r2SCAN": {"vacuum_step_hafnia_less_silica_eV": -1.053, "slab_gap_eV": 3.733, "highest_filled_state_shares": {"O": 0.93, "Si": 0.03, "Hf": 0.03, "Rb": 0.02, "Ta": 0.0}, "lowest_empty_state_shares": {"O": 0.42, "Si": 0.01, "Hf": 0.2, "Rb": 0.11, "Ta": 0.26}, "threshold_shift_V": -0.506, "largest_force_left_eV_per_angstrom": 0.119, "dopants": {"Rb": {"effective_coordination_number": 4.58, "oxygen_bond_angstrom": 2.917, "share_of_its_oxygens_on_Si": 0.62, "share_of_its_oxygens_on_Hf": 0.33}, "Ta": {"effective_coordination_number": 5.15, "oxygen_bond_angstrom": 1.943, "share_of_its_oxygens_on_Si": 0.1, "share_of_its_oxygens_on_Hf": 0.7}}, "Si_O_Si_bridges": 46, "oxygens_on_one_Si": 4, "O_O_bonds": 0}, "structure_from_the_learned_potentials": {"cell_angstrom": [10.5, 10.5, 30.0], "elements": "O O Si O O O O Si Si O O Si O O O Si O O Si Si Si O O Si O O O Si O O Si Si O O O O O Si Si O O O Si Si O O Si O O Si O O O O O O O O O Si O Si Si O O O O Si Si O O Si O Hf O Hf O Hf Hf O O Hf Hf O O O O Hf O O O O O O O Hf O Hf O Hf O Hf O O Hf O O Hf O O O Hf O Hf O O O O O Hf O O O Hf O O O O Hf Hf O Hf Hf Hf O O O Hf O O O O O Hf Rb Rb Rb Rb Ta O O O O O O Rb Rb Ta O O", "tags": "0111010001010011100100100000110011000100101011101110101000011010111101111122111211212222112221121111121221112222222211111211121212211212222112221111111111111111", "positions_angstrom": [[2.293, 9.936, 7.463], [7.782, 0.565, 10.325], [5.216, 8.032, 13.558], [2.938, 5.495, 11.018], [10.026, 10.475, 7.669], [9.253, 7.18, 12.446], [7.614, 9.796, 6.36], [3.198, 8.731, 6.869], [0.568, 2.601, 8.936], [2.996, 3.527, 13.794], [9.346, 1.275, 5.572], [4.196, 0.143, 12.026], [1.461, 1.271, 8.944], [9.196, 4.045, 5.703], [6.139, 4.62, 10.552], [6.227, 6.147, 10.018], [6.76, 7.688, 13.129], [6.15, 9.936, 8.515], [1.002, 10.329, 8.363], [6.739, 4.012, 11.919], [3.392, 6.002, 7.745], [3.493, 7.612, 8.022], [7.55, 5.174, 12.726], [0.441, 7.893, 6.069], [5.853, 1.203, 6.554], [0.282, 7.858, 7.71], [1.754, 5.787, 7.812], [6.083, 5.442, 7.011], [4.789, 9.435, 12.913], [5.119, 0.25, 10.724], [0.398, 6.431, 8.521], [9.341, 2.633, 6.492], [7.526, 6.836, 10.675], [3.63, 3.088, 11.06], [2.081, 8.043, 5.797], [0.166, 2.857, 7.394], [4.703, 9.292, 6.387], [3.018, 4.214, 10.052], [6.062, 10.117, 6.899], [10.09, 9.16, 5.488], [1.102, 6.133, 12.741], [6.029, 2.026, 9.014], [3.668, 6.846, 11.431], [9.2, 10.286, 6.263], [0.962, 9.473, 9.721], [1.521, 3.75, 9.6], [1.751, 9.278, 11.096], [9.614, 5.577, 7.925], [9.596, 1.12, 12.266], [3.985, 3.017, 12.69], [9.753, 2.429, 9.908], [6.267, 6.156, 8.454], [4.175, 6.895, 12.993], [4.55, 5.86, 6.544], [2.606, 0.019, 11.688], [10.116, 6.56, 5.557], [7.469, 5.895, 6.238], [5.995, 3.833, 7.015], [8.076, 2.392, 7.472], [6.298, 0.56, 9.681], [4.354, 1.439, 12.95], [9.087, 5.544, 6.348], [8.795, 1.668, 11.038], [3.85, 4.76, 8.715], [0.638, 8.658, 12.074], [2.84, 8.109, 10.942], [5.008, 7.016, 10.56], [0.267, 7.047, 11.803], [6.465, 2.39, 7.497], [7.722, 2.8, 11.63], [0.287, 6.654, 10.141], [7.754, 6.717, 12.275], [6.586, 7.123, 20.621], [8.224, 0.954, 20.378], [4.742, 0.494, 22.503], [8.234, 1.755, 24.082], [6.36, 1.815, 20.5], [8.504, 4.541, 16.731], [2.986, 3.397, 19.34], [6.48, 2.906, 24.511], [4.388, 0.325, 15.821], [4.775, 6.096, 20.356], [9.98, 4.341, 22.98], [6.457, 9.133, 17.353], [4.741, 5.743, 22.497], [9.987, 0.465, 24.456], [1.231, 0.499, 22.498], [4.736, 7.003, 24.079], [2.983, 4.637, 20.908], [5.095, 8.086, 15.151], [9.99, 8.156, 24.509], [8.237, 8.471, 22.696], [4.739, 8.47, 22.69], [6.576, 4.596, 20.638], [4.599, 4.756, 18.86], [4.735, 1.755, 24.082], [10.005, 4.586, 20.812], [1.2, 6.006, 20.372], [2.959, 9.836, 20.805], [6.294, 3.329, 18.981], [8.259, 7.519, 18.862], [1.232, 1.756, 24.081], [2.99, 8.432, 17.017], [1.231, 3.223, 22.689], [1.233, 7.006, 24.076], [1.127, 9.904, 18.869], [8.763, 5.01, 18.648], [10.158, 3.326, 19.011], [6.491, 0.465, 24.454], [4.734, 3.217, 22.687], [2.983, 5.714, 24.441], [9.987, 9.593, 22.982], [8.23, 5.749, 22.498], [2.982, 4.336, 22.977], [8.231, 3.222, 22.691], [1.226, 5.746, 22.496], [10.054, 1.873, 20.519], [3.007, 1.906, 20.741], [9.961, 7.166, 20.751], [9.986, 8.654, 19.357], [10.001, 3.282, 16.944], [2.984, 8.153, 24.507], [1.05, 7.406, 18.819], [4.631, 0.718, 20.284], [10.058, 9.882, 20.918], [6.485, 5.714, 24.455], [4.293, 10.086, 18.598], [6.484, 8.155, 24.512], [2.808, 8.587, 19.062], [6.49, 9.589, 22.985], [8.242, 0.498, 22.5], [1.269, 0.758, 20.379], [8.316, 5.971, 20.381], [6.483, 4.34, 22.981], [8.197, 2.458, 18.956], [9.982, 2.907, 24.509], [2.984, 0.464, 24.449], [8.236, 7.003, 24.083], [2.983, 2.905, 24.507], [6.32, 9.782, 20.688], [6.655, 3.765, 16.989], [1.236, 8.473, 22.685], [9.981, 5.715, 24.451], [2.987, 9.589, 22.982], [6.462, 1.725, 14.935], [4.714, 5.231, 15.51], [9.092, 9.554, 13.768], [1.074, 6.526, 15.482], [6.675, 8.581, 19.185], [4.596, 2.222, 18.742], [5.504, 3.667, 12.912], [8.305, 9.974, 19.038], [2.969, 7.097, 20.478], [1.412, 2.149, 18.788], [4.911, 7.647, 18.92], [1.965, 1.664, 15.966], [0.36, 3.593, 12.849], [4.645, 9.296, 16.682], [1.356, 4.658, 18.875], [8.886, 5.876, 15.51]]}, "structure_after_r2SCAN": {"cell_angstrom": [10.5, 10.5, 30.0], "elements": "O O Si O O O O Si Si O O Si O O O Si O O Si Si Si O O Si O O O Si O O Si Si O O O O O Si Si O O O Si Si O O Si O O Si O O O O O O O O O Si O Si Si O O O O Si Si O O Si O Hf O Hf O Hf Hf O O Hf Hf O O O O Hf O O O O O O O Hf O Hf O Hf O Hf O O Hf O O Hf O O O Hf O Hf O O O O O Hf O O O Hf O O O O Hf Hf O Hf Hf Hf O O O Hf O O O O O Hf Rb Rb Rb Rb Ta O O O O O O Rb Rb Ta O O", "tags": "0111010001010011100100100000110011000100101011101110101000011010111101111122111211212222112221121111121221112222222211111211121212211212222112221111111111111111", "positions_angstrom": [[2.293, 9.936, 7.463], [7.823, 0.556, 10.283], [5.331, 7.992, 13.457], [2.99, 5.45, 11.013], [10.026, 10.475, 7.669], [9.347, 7.105, 12.404], [7.614, 9.796, 6.36], [3.198, 8.731, 6.869], [0.568, 2.601, 8.936], [3.024, 3.555, 13.727], [9.346, 1.275, 5.572], [4.239, 0.126, 12.026], [1.461, 1.271, 8.944], [9.196, 4.045, 5.703], [6.21, 4.567, 10.49], [6.274, 6.111, 10.011], [6.853, 7.709, 12.942], [6.15, 9.936, 8.515], [1.002, 10.329, 8.363], [6.781, 3.986, 11.876], [3.392, 6.002, 7.745], [3.493, 7.612, 8.022], [7.586, 5.154, 12.679], [0.441, 7.893, 6.069], [5.853, 1.203, 6.554], [0.282, 7.858, 7.71], [1.754, 5.787, 7.812], [6.083, 5.442, 7.011], [4.814, 9.4, 12.893], [5.184, 0.255, 10.746], [0.398, 6.431, 8.521], [9.341, 2.633, 6.492], [7.628, 6.761, 10.586], [3.661, 3.043, 11.017], [2.081, 8.043, 5.797], [0.166, 2.857, 7.394], [4.703, 9.292, 6.387], [3.032, 4.182, 10.038], [6.062, 10.117, 6.899], [10.09, 9.16, 5.488], [1.269, 6.187, 12.701], [6.029, 2.026, 9.014], [3.695, 6.806, 11.439], [9.2, 10.286, 6.263], [1.003, 9.455, 9.704], [1.526, 3.746, 9.596], [1.806, 9.255, 11.068], [9.614, 5.577, 7.925], [9.57, 1.035, 12.311], [4.015, 3.004, 12.647], [9.784, 2.409, 9.949], [6.267, 6.156, 8.454], [4.24, 6.861, 12.988], [4.55, 5.86, 6.544], [2.657, -0.004, 11.658], [10.116, 6.56, 5.557], [7.469, 5.895, 6.238], [5.995, 3.833, 7.015], [8.076, 2.392, 7.472], [6.328, 0.563, 9.673], [4.356, 1.426, 12.949], [9.087, 5.544, 6.348], [8.824, 1.615, 11.058], [3.85, 4.76, 8.715], [0.683, 8.664, 12.049], [2.887, 8.075, 10.915], [5.066, 6.965, 10.594], [0.359, 7.045, 11.786], [6.465, 2.39, 7.497], [7.752, 2.749, 11.656], [0.331, 6.636, 10.134], [7.85, 6.68, 12.184], [7.018, 7.08, 20.329], [8.667, 0.885, 20.075], [5.177, 0.442, 22.201], [8.669, 1.704, 23.78], [6.811, 1.772, 20.221], [8.9, 4.508, 16.437], [3.421, 3.336, 19.041], [6.915, 2.855, 24.209], [4.802, 0.302, 15.592], [5.209, 6.047, 20.049], [10.416, 4.289, 22.678], [6.877, 9.11, 17.077], [5.177, 5.692, 22.196], [10.422, 0.413, 24.154], [1.666, 0.447, 22.197], [5.171, 6.951, 23.777], [3.415, 4.58, 20.601], [5.403, 7.974, 15.046], [10.425, 8.104, 24.207], [8.673, 8.42, 22.394], [5.174, 8.418, 22.389], [7.007, 4.549, 20.347], [5.036, 4.709, 18.556], [5.17, 1.704, 23.78], [10.441, 4.534, 20.498], [1.632, 5.937, 20.072], [3.381, 9.795, 20.527], [6.744, 3.272, 18.689], [8.695, 7.45, 18.556], [1.667, 1.704, 23.779], [3.352, 8.439, 16.779], [1.666, 3.171, 22.388], [1.669, 6.955, 23.774], [1.539, 9.848, 18.591], [9.133, 4.925, 18.366], [10.584, 3.266, 18.695], [6.926, 0.414, 24.152], [5.169, 3.166, 22.385], [3.419, 5.662, 24.14], [10.422, 9.541, 22.681], [8.665, 5.697, 22.197], [3.418, 4.285, 22.675], [8.667, 3.17, 22.39], [1.661, 5.695, 22.194], [10.484, 1.83, 20.218], [3.433, 1.865, 20.449], [10.386, 7.11, 20.468], [10.413, 8.585, 19.08], [10.426, 3.27, 16.628], [3.42, 8.102, 24.206], [1.474, 7.34, 18.541], [5.071, 0.694, 20.019], [10.473, 9.84, 20.62], [6.92, 5.662, 24.153], [4.696, 10.053, 18.361], [6.92, 8.104, 24.211], [3.213, 8.54, 18.807], [6.925, 9.537, 22.683], [8.677, 0.446, 22.199], [1.694, 0.713, 20.085], [8.738, 5.917, 20.086], [6.918, 4.289, 22.68], [8.636, 2.358, 18.637], [10.417, 2.856, 24.207], [3.42, 0.412, 24.148], [8.671, 6.952, 23.781], [3.418, 2.853, 24.205], [6.771, 9.739, 20.382], [7.067, 3.69, 16.692], [1.672, 8.421, 22.383], [10.416, 5.663, 24.15], [3.423, 9.537, 22.68], [6.857, 1.657, 14.563], [5.008, 5.148, 15.474], [9.272, 9.358, 13.952], [1.522, 6.363, 15.407], [7.125, 8.528, 18.887], [5.047, 2.171, 18.466], [5.535, 3.649, 12.85], [8.752, 9.908, 18.726], [3.404, 7.036, 20.186], [1.841, 2.091, 18.486], [5.349, 7.6, 18.615], [2.274, 1.52, 15.656], [0.39, 3.654, 12.808], [5.029, 9.29, 16.483], [1.794, 4.606, 18.559], [9.265, 5.902, 15.285]]}, "run_times": ["melt and quench of 2 cells with the learned potential PET-MAD, 64 runs (160 atoms): 2,483 to 6,581 s each on 4 vCPUs (AMD EPYC, Intel Xeon).", "r²SCAN relaxation, 122 runs (160 atoms): 119 to 1,539 s each on 16 vCPUs (AMD EPYC, Intel Xeon).", "HSE06 single point, 3 runs (160 atoms): 380 to 467 s each on 16 vCPUs (AMD EPYC)."]}